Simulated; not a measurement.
{"formula": "Pd3Be", "space_group": "Cmcm", "property": "surface energy and work function", "of": {"face": "(0 2 1)", "termination": "Pd, with Be at 0.60 Å beneath it as cut"}, "method": {"name": "r²SCAN on a slab", "program": "dft", "known_error": "In our r²SCAN tests, work functions were 0.2 eV too low on average and up to 0.7 (37 faces of 16 crystals), and five elements' mean surface energies within 21% of measurement; compounds' are untested."}, "notes": ["The surface stress is rough: in our test on one face of a metal, it went from 0.8 to 1.9 N/m with the mesh and the thickness.", "The cut breaks 27.1 Pd–Pd (2.76 to 2.85 Å) and 23.2 Pd–Be (2.28 to 2.64 Å) bonds per nm², for the two new faces together.", "The slab is bare and stoichiometric. A learned potential (PET-OMat) chose its cut and starting positions, from which r²SCAN relaxed it. A reconstruction may have been missed, and no other thickness was tried."], "structure": {"cell": {"a": 2.871, "b": 9.532, "c": 7.64}, "sites": [["Pd", "4c", 0, 0.069, 0.25], ["Pd", "8f", 0, 0.3638, 0.0615], ["Be", "4c", 0, 0.7554, 0.25]], "relaxed_in": "r²SCAN", "starting_structure": "a calculated one from the Materials Project", "slab": {"atoms": 24, "thickness_A": 12.1, "surface_cell": {"a": 2.87, "b": 9.12, "gamma": 80.9}}}, "values": {"surface_energy_J_per_m2": 1.69, "work_function_eV": 4.89, "tensile_surface_stress_averaged_over_directions_N_per_m": 2.6, "outer_atoms_move_out_from_slab_middle_A": {"Pd": -0.25}}, "ground_state": {"method": "r²SCAN", "program": "dft", "energy_above_hull_meV_per_atom": 5, "magnetic_order": "none"}, "notes_on_the_results": {"notes": ["Another cut of this face gives 1.79 J/m².", "The remaining notes are on the crystal's structure and ground state.", "The crystal lies 5 meV per atom above another structure of this formula, one from our own calculations in space group P4/mmm."]}, "run_times": {"this_property": ["The learned potential PET-OMat, first guess at the structure, which DFT may not use (8 atoms): 8 s on 4 vCPUs (AMD EPYC).", "The learned potential PET-OMat, screening and relaxations of candidate slabs, 3 runs (at most 112 atoms): from 25 s (1 face) to 3.0 min (13 faces) on 16 vCPUs (AMD EPYC), summing to 4.0 min.", "r²SCAN relaxation in a fixed cell, 4 runs (cell with vacuum): from 26 s (24 atoms, 65 k-points, 5 steps) to 73 s (24 atoms, 52 k-points, 4 steps) on 16 vCPUs (Intel Xeon), summing to 2.6 min.", "r²SCAN single point, 7 runs: from 21 s (8 atoms, 1,881 k-points) to 83 s (24 atoms, 114 k-points, cell with vacuum) on 16 vCPUs (Intel Xeon), summing to 5.5 min.", "Together these used 3.2 vCPU-hours.", "These runs were for 4 cuts of its faces together."]}}